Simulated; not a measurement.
{"material": "amorphous La₀.₇Nd₀.₃O₁.₅ on GaN", "family": "amorphous insulators on GaN and silicon carbide", "design": {"channel": "GaN", "host": "La", "guest": "Nd", "share": 0.3, "nitrogen": 0}, "what": "one periodic stack of amorphous La₀.₇Nd₀.₃O₁.₅ and GaN(0001), with two interfaces", "formula": "Ga120La28Nd12H18N120O69", "method": "Quenched from the melt with the learned potential PET-MAD, and partly relaxed in r²SCAN (our DFT code) with the channel's inner planes held. The barriers use this stack's line-up, HSE06 edges for the channel, and dielectric-dependent PBE0 edges for the vibrating glass. The channel is two mirrored halves, whose backs are capped with hydrogen and face each other across a gap.", "check_against_measurements": {"summary": "Barriers for holes were compared with 18 photoemission values from three groups, mostly of simple oxides on GaN. A change of insulator within one group's values was 0.63 eV off, against 1.03 eV for predicting no change, but among the metal oxides alone it was hardly better than predicting no change. Barriers for electrons failed the same check (1.6 eV off, no better than no change), and oxynitrides, the interface's own dipole and the other properties are unchecked.", "properties": {"barrier for holes": {"bar": "missed, with an error in a change of 0.63 eV, where 0.5 was allowed and predicting no change gives 1.03", "least_change_taken_as_resolved": "0.65 eV"}}, "failed": {"barrier for electrons": "an error in a change of 1.63 eV, against a bar of 0.50 and 1.60 for predicting no change"}}, "known_limit": "Against 12 measured cases on GaN and SiC, ten of this method's conduction edges were within about 0.8 eV, as often high as low. MgO's was about 3 eV too low, and that of an oxide of Al and Ti 1.5 eV too high. So a change in the barrier for electrons between insulators was no better than predicting none. Where our DFT code holds a lanthanide's 4f shell in the core, it uses pslibrary's PAW files with an added f projector. That projector was set by agreement with VASP, so a repeat in VASP isn't wholly independent.", "caveats": ["The learned potential treated Nd as La. DFT has Nd with its 4f shell in the core, so the edges leave out any 4f levels.", "By our own rule, a cell is partly crystallised if its cations' strongest Bragg peak is over half a perfect crystal's. Glassy ones have 0.15 to 0.4 of it, and some lie between.", "The hybrid's gaps of these glasses can miss those of real films by about 2 eV either way. Silica's is 9.9 eV against a measured 8.9 (Afanas'ev and Stesmans, 2000), and MgO's barriers on GaN are 2.3 eV for holes and 0.1 for electrons, against a measured 1.2 and 2.8 (Supardan and colleagues, 2019)."], "against_photoemission": "This very pair wasn't compared. In the check's La₂O₃ on GaN, the barrier for holes is 0.97 eV below one group's measured value. This design may miss by another amount.", "quench_ps": 13.8, "partly_crystallised": false, "strongest_bragg_peak_of_the_cations": 0.383, "barriers_ev": {"electrons": 1.526, "holes": 0.418}, "r2scan_gap_at_one_k_point_ev": 1.916, "largest_force_left_ev_angstrom": 0.458, "structure_from_learned_potential": {"lattice_angstrom": [[9.567, 5.524, 0.0], [-9.567, 5.524, 0.0], [0.0, 0.0, 49.938]], "sites_fractional": [["Ga", 0.999, 0.4956, 0.5536], ["Ga", 0.1752, 0.8374, 0.5635], ["Ga", 0.9997, 0.9965, 0.5659], ["Ga", 0.1634, 0.3354, 0.5642], ["Ga", 0.3336, 0.6653, 0.5523], ["Ga", 0.3377, 0.1746, 0.5631], ["Ga", 0.5079, 0.5173, 0.5601], ["Ga", 0.6539, 0.8095, 0.5617], ["Ga", 0.5046, 0.9952, 0.5638], ["Ga", 0.6689, 0.3326, 0.5643], ["Ga", 0.8444, 0.6684, 0.5614], ["Ga", 0.8267, 0.1578, 0.5634], ["N", 0.1657, 0.665, 0.5478], ["N", 0.3407, 0.0051, 0.5503], ["N", 0.164, 0.168, 0.5511], ["N", 0.3315, 0.4962, 0.5482], ["N", 0.5011, 0.8308, 0.5476], ["N", 0.5057, 0.3438, 0.5503], ["N", 0.6803, 0.6658, 0.5462], ["N", 0.8258, 0.9872, 0.5517], ["N", 0.6658, 0.1655, 0.5497], ["N", 0.8337, 0.4967, 0.5484], ["N", 0.0092, 0.8377, 0.5497], ["N", 0.9962, 0.3265, 0.5489], ["Ga", 0.1658, 0.6686, 0.5077], ["Ga", 0.335, 0.0014, 0.5108], ["Ga", 0.1659, 0.1657, 0.5112], ["Ga", 0.3328, 0.4962, 0.5085], ["Ga", 0.5035, 0.8369, 0.5084], ["Ga", 0.5011, 0.3342, 0.5106], ["Ga", 0.6687, 0.667, 0.5084], ["Ga", 0.8333, 0.9979, 0.5112], ["Ga", 0.6667, 0.167, 0.5106], ["Ga", 0.8301, 0.4993, 0.509], ["Ga", 0.0013, 0.835, 0.5106], ["Ga", 0.9994, 0.3296, 0.5092], ["N", 0.0, 0.5, 0.497], ["N", 0.1667, 0.8333, 0.497], ["N", 0.0, 0.0, 0.497], ["N", 0.1667, 0.3333, 0.497], ["N", 0.3333, 0.6667, 0.497], ["N", 0.3333, 0.1667, 0.497], ["N", 0.5, 0.5, 0.497], ["N", 0.6667, 0.8333, 0.497], ["N", 0.5, 0.0, 0.497], ["N", 0.6667, 0.3333, 0.497], ["N", 0.8333, 0.6667, 0.497], ["N", 0.8333, 0.1667, 0.497], ["Ga", 0.0, 0.5, 0.4578], ["Ga", 0.1667, 0.8333, 0.4578], ["Ga", 0.0, 0.0, 0.4578], ["Ga", 0.1667, 0.3333, 0.4578], ["Ga", 0.3333, 0.6667, 0.4578], ["Ga", 0.3333, 0.1667, 0.4578], ["Ga", 0.5, 0.5, 0.4578], ["Ga", 0.6667, 0.8333, 0.4578], ["Ga", 0.5, 0.0, 0.4578], ["Ga", 0.6667, 0.3333, 0.4578], ["Ga", 0.8333, 0.6667, 0.4578], ["Ga", 0.8333, 0.1667, 0.4578], ["N", 0.1667, 0.6667, 0.445], ["N", 0.3333, 1.0, 0.445], ["N", 0.1667, 0.1667, 0.445], ["N", 0.3333, 0.5, 0.445], ["N", 0.5, 0.8333, 0.445], ["N", 0.5, 0.3333, 0.445], ["N", 0.6667, 0.6667, 0.445], ["N", 0.8333, 1.0, 0.445], ["N", 0.6667, 0.1667, 0.445], ["N", 0.8333, 0.5, 0.445], ["N", 0.0, 0.8333, 0.445], ["N", 1.0, 0.3333, 0.445], ["Ga", 0.1667, 0.6667, 0.4058], ["Ga", 0.3333, 1.0, 0.4058], ["Ga", 0.1667, 0.1667, 0.4058], ["Ga", 0.3333, 0.5, 0.4058], ["Ga", 0.5, 0.8333, 0.4058], ["Ga", 0.5, 0.3333, 0.4058], ["Ga", 0.6667, 0.6667, 0.4058], ["Ga", 0.8333, 1.0, 0.4058], ["Ga", 0.6667, 0.1667, 0.4058], ["Ga", 0.8333, 0.5, 0.4058], ["Ga", 0.0, 0.8333, 0.4058], ["Ga", 1.0, 0.3333, 0.4058], ["N", 0.0, 0.5, 0.393], ["N", 0.1667, 0.8333, 0.393], ["N", 0.0, 0.0, 0.393], ["N", 0.1667, 0.3333, 0.393], ["N", 0.3333, 0.6667, 0.393], ["N", 0.3333, 0.1667, 0.393], ["N", 0.5, 0.5, 0.393], ["N", 0.6667, 0.8333, 0.393], ["N", 0.5, 0.0, 0.393], ["N", 0.6667, 0.3333, 0.393], ["N", 0.8333, 0.6667, 0.393], ["N", 0.8333, 0.1667, 0.393], ["Ga", 0.0, 0.5, 0.3538], ["Ga", 0.1667, 0.8333, 0.3538], ["Ga", 0.0, 0.0, 0.3538], ["Ga", 0.1667, 0.3333, 0.3538], ["Ga", 0.3333, 0.6667, 0.3538], ["Ga", 0.3333, 0.1667, 0.3538], ["Ga", 0.5, 0.5, 0.3538], ["Ga", 0.6667, 0.8333, 0.3538], ["Ga", 0.5, 0.0, 0.3538], ["Ga", 0.6667, 0.3333, 0.3538], ["Ga", 0.8333, 0.6667, 0.3538], ["Ga", 0.8333, 0.1667, 0.3538], ["N", 0.1667, 0.6667, 0.341], ["N", 0.3333, 1.0, 0.341], ["N", 0.1667, 0.1667, 0.341], ["N", 0.3333, 0.5, 0.341], ["N", 0.5, 0.8333, 0.341], ["N", 0.5, 0.3333, 0.341], ["N", 0.6667, 0.6667, 0.341], ["N", 0.8333, 1.0, 0.341], ["N", 0.6667, 0.1667, 0.341], ["N", 0.8333, 0.5, 0.341], ["N", 0.0, 0.8333, 0.341], ["N", 1.0, 0.3333, 0.341], ["H", 0.3333, 1.0, 0.3206], ["H", 0.1667, 0.1667, 0.3206], ["H", 0.3333, 0.5, 0.3206], ["H", 0.5, 0.8333, 0.3206], ["H", 0.6667, 0.6667, 0.3206], ["H", 0.6667, 0.1667, 0.3206], ["H", 0.8333, 0.5, 0.3206], ["H", 0.0, 0.8333, 0.3206], ["H", 1.0, 0.3333, 0.3206], ["Ga", 0.9985, 0.4977, 0.0111], ["Ga", 0.1716, 0.841, 0.9995], ["Ga", 0.9968, 0.9972, 0.0003], ["Ga", 0.1729, 0.3397, 0.9996], ["Ga", 0.3301, 0.6663, 0.9983], ["Ga", 0.3307, 0.1674, 0.9982], ["Ga", 0.5027, 0.5074, 0.9966], ["Ga", 0.6621, 0.8401, 0.9983], ["Ga", 0.5055, 0.0127, 0.0001], ["Ga", 0.6658, 0.3371, 0.9989], ["Ga", 0.8393, 0.6697, 0.0001], ["Ga", 0.8372, 0.1707, 0.0015], ["N", 0.1659, 0.6693, 0.0128], ["N", 0.3353, 0.0049, 0.0127], ["N", 0.1645, 0.168, 0.0121], ["N", 0.3387, 0.5066, 0.0122], ["N", 0.4946, 0.8366, 0.0117], ["N", 0.4984, 0.3378, 0.0112], ["N", 0.67, 0.6726, 0.0107], ["N", 0.8306, 0.0004, 0.0129], ["N", 0.6724, 0.1755, 0.0134], ["N", 0.8315, 0.5007, 0.0139], ["N", 0.0041, 0.835, 0.0133], ["N", 0.0058, 0.3346, 0.0147], ["Ga", 0.1705, 0.6707, 0.053], ["Ga", 0.334, 0.0015, 0.0518], ["Ga", 0.1668, 0.1665, 0.0514], ["Ga", 0.3349, 0.5011, 0.0514], ["Ga", 0.4998, 0.834, 0.0513], ["Ga", 0.499, 0.334, 0.0509], ["Ga", 0.6662, 0.6673, 0.0509], ["Ga", 0.8326, 0.999, 0.0519], ["Ga", 0.6672, 0.1679, 0.0521], ["Ga", 0.8295, 0.4998, 0.0534], ["Ga", 0.0008, 0.8337, 0.0521], ["Ga", 0.001, 0.3301, 0.0538], ["N", 0.0, 0.5, 0.0648], ["N", 0.1667, 0.8333, 0.0648], ["N", 0.0, 0.0, 0.0648], ["N", 0.1667, 0.3333, 0.0648], ["N", 0.3333, 0.6667, 0.0648], ["N", 0.3333, 0.1667, 0.0648], ["N", 0.5, 0.5, 0.0648], ["N", 0.6667, 0.8333, 0.0648], ["N", 0.5, 0.0, 0.0648], ["N", 0.6667, 0.3333, 0.0648], ["N", 0.8333, 0.6667, 0.0648], ["N", 0.8333, 0.1667, 0.0648], ["Ga", 0.0, 0.5, 0.104], ["Ga", 0.1667, 0.8333, 0.104], ["Ga", 0.0, 0.0, 0.104], ["Ga", 0.1667, 0.3333, 0.104], ["Ga", 0.3333, 0.6667, 0.104], ["Ga", 0.3333, 0.1667, 0.104], ["Ga", 0.5, 0.5, 0.104], ["Ga", 0.6667, 0.8333, 0.104], ["Ga", 0.5, 0.0, 0.104], ["Ga", 0.6667, 0.3333, 0.104], ["Ga", 0.8333, 0.6667, 0.104], ["Ga", 0.8333, 0.1667, 0.104], ["N", 0.1667, 0.6667, 0.1168], ["N", 0.3333, 1.0, 0.1168], ["N", 0.1667, 0.1667, 0.1168], ["N", 0.3333, 0.5, 0.1168], ["N", 0.5, 0.8333, 0.1168], ["N", 0.5, 0.3333, 0.1168], ["N", 0.6667, 0.6667, 0.1168], ["N", 0.8333, 1.0, 0.1168], ["N", 0.6667, 0.1667, 0.1168], ["N", 0.8333, 0.5, 0.1168], ["N", 0.0, 0.8333, 0.1168], ["N", 1.0, 0.3333, 0.1168], ["Ga", 0.1667, 0.6667, 0.156], ["Ga", 0.3333, 1.0, 0.156], ["Ga", 0.1667, 0.1667, 0.156], ["Ga", 0.3333, 0.5, 0.156], ["Ga", 0.5, 0.8333, 0.156], ["Ga", 0.5, 0.3333, 0.156], ["Ga", 0.6667, 0.6667, 0.156], ["Ga", 0.8333, 1.0, 0.156], ["Ga", 0.6667, 0.1667, 0.156], ["Ga", 0.8333, 0.5, 0.156], ["Ga", 0.0, 0.8333, 0.156], ["Ga", 1.0, 0.3333, 0.156], ["N", 0.0, 0.5, 0.1688], ["N", 0.1667, 0.8333, 0.1688], ["N", 0.0, 0.0, 0.1688], ["N", 0.1667, 0.3333, 0.1688], ["N", 0.3333, 0.6667, 0.1688], ["N", 0.3333, 0.1667, 0.1688], ["N", 0.5, 0.5, 0.1688], ["N", 0.6667, 0.8333, 0.1688], ["N", 0.5, 0.0, 0.1688], ["N", 0.6667, 0.3333, 0.1688], ["N", 0.8333, 0.6667, 0.1688], ["N", 0.8333, 0.1667, 0.1688], ["Ga", 0.0, 0.5, 0.208], ["Ga", 0.1667, 0.8333, 0.208], ["Ga", 0.0, 0.0, 0.208], ["Ga", 0.1667, 0.3333, 0.208], ["Ga", 0.3333, 0.6667, 0.208], ["Ga", 0.3333, 0.1667, 0.208], ["Ga", 0.5, 0.5, 0.208], ["Ga", 0.6667, 0.8333, 0.208], ["Ga", 0.5, 0.0, 0.208], ["Ga", 0.6667, 0.3333, 0.208], ["Ga", 0.8333, 0.6667, 0.208], ["Ga", 0.8333, 0.1667, 0.208], ["N", 0.1667, 0.6667, 0.2208], ["N", 0.3333, 1.0, 0.2208], ["N", 0.1667, 0.1667, 0.2208], ["N", 0.3333, 0.5, 0.2208], ["N", 0.5, 0.8333, 0.2208], ["N", 0.5, 0.3333, 0.2208], ["N", 0.6667, 0.6667, 0.2208], ["N", 0.8333, 1.0, 0.2208], ["N", 0.6667, 0.1667, 0.2208], ["N", 0.8333, 0.5, 0.2208], ["N", 0.0, 0.8333, 0.2208], ["N", 1.0, 0.3333, 0.2208], ["H", 0.3333, 1.0, 0.2413], ["H", 0.1667, 0.1667, 0.2413], ["H", 0.3333, 0.5, 0.2413], ["H", 0.5, 0.8333, 0.2413], ["H", 0.6667, 0.6667, 0.2413], ["H", 0.6667, 0.1667, 0.2413], ["H", 0.8333, 0.5, 0.2413], ["H", 0.0, 0.8333, 0.2413], ["H", 1.0, 0.3333, 0.2413], ["O", 0.5477, 0.6598, 0.5897], ["Nd", 0.3063, 0.5108, 0.9278], ["O", 0.6793, 0.337, 0.6009], ["La", 0.9168, 0.3416, 0.6293], ["O", 0.7346, 0.1563, 0.8527], ["La", 0.9751, 0.1554, 0.6953], ["O", 0.0176, 0.2872, 0.8007], ["O", 0.4324, 0.4665, 0.8929], ["O", 0.6496, 0.8638, 0.8337], ["O", 0.3706, 0.6133, 0.7755], ["O", 0.2313, 0.9445, 0.7683], ["O", 0.6746, 0.1274, 0.652], ["Nd", 0.0378, 0.8068, 0.6277], ["O", 0.7114, 0.7271, 0.8857], ["O", 0.9367, 0.3787, 0.6812], ["O", 0.0277, 0.9768, 0.7158], ["La", 0.4941, 0.6526, 0.8628], ["La", 0.2235, 0.9996, 0.6911], ["O", 0.0112, 0.2111, 0.7414], ["O", 0.9958, 0.6721, 0.8529], ["O", 0.9274, 0.9601, 0.9118], ["Nd", 0.854, 0.2471, 0.7639], ["O", 0.9629, 0.1692, 0.6465], ["O", 0.3354, 0.8902, 0.8401], ["O", 0.5271, 0.9664, 0.5993], ["Nd", 0.8229, 0.6046, 0.8825], ["O", 0.1251, 0.6436, 0.7915], ["O", 0.7595, 0.0481, 0.7871], ["La", 0.9755, 0.3597, 0.8721], ["O", 0.5877, 0.3482, 0.6538], ["O", 0.0361, 0.1953, 0.8598], ["O", 0.3575, 0.2054, 0.5991], ["O", 0.4525, 0.2047, 0.7051], ["Nd", 0.3308, 0.6228, 0.6213], ["La", 0.7612, 0.9828, 0.6325], ["Nd", 0.1833, 0.2053, 0.6275], ["O", 0.6768, 0.3599, 0.9623], ["O", 0.8665, 0.6622, 0.9638], ["Nd", 0.4855, 0.1217, 0.6241], ["O", 0.3137, 0.6129, 0.7167], ["La", 0.4421, 0.8684, 0.9376], ["Nd", 0.1445, 0.6089, 0.6821], ["O", 0.436, 0.2134, 0.8443], ["O", 0.897, 0.2101, 0.9068], ["O", 0.3317, 0.9578, 0.9038], ["O", 0.2955, 0.6555, 0.9614], ["Nd", 0.7741, 0.7748, 0.9401], ["O", 0.6682, 0.344, 0.9], ["La", 0.432, 0.3831, 0.679], ["Nd", 0.9104, 0.0725, 0.8213], ["La", 0.4478, 0.5191, 0.7411], ["O", 0.1831, 0.3605, 0.9632], ["O", 0.0513, 0.7614, 0.6783], ["Nd", 0.2753, 0.7421, 0.7542], ["O", 0.5048, 0.5207, 0.9588], ["O", 0.6024, 0.567, 0.7776], ["O", 0.8742, 0.2039, 0.9657], ["La", 0.7819, 0.9908, 0.8827], ["O", 0.3595, 0.9043, 0.7158], ["O", 0.1949, 0.2119, 0.6793], ["O", 0.6438, 0.8483, 0.9613], ["O", 0.6898, 0.1628, 0.7278], ["La", 0.6911, 0.2693, 0.6876], ["O", 0.393, 0.4575, 0.8314], ["O", 0.1989, 0.5358, 0.8555], ["O", 0.6082, 0.2225, 0.7866], ["O", 0.1081, 0.5604, 0.6373], ["La", 0.21, 0.4973, 0.8098], ["O", 0.9778, 0.9699, 0.9639], ["La", 0.2845, 0.2763, 0.866], ["O", 0.5342, 0.0552, 0.964], ["O", 0.1945, 0.8099, 0.5983], ["La", 0.1605, 0.9733, 0.9295], ["La", 0.7259, 0.2139, 0.9367], ["O", 0.3799, 0.7338, 0.6614], ["La", 0.5573, 0.0285, 0.8147], ["O", 0.4725, 0.9062, 0.7759], ["La", 0.508, 0.3657, 0.8021], ["La", 0.1376, 0.8344, 0.8114], ["La", 0.5292, 0.1292, 0.876], ["La", 0.0278, 0.1701, 0.9385], ["O", 0.7891, 0.7252, 0.6486], ["O", 0.2452, 0.2063, 0.9113], ["O", 0.0088, 0.7195, 0.9118], ["La", 0.6448, 0.5315, 0.6218], ["O", 0.1625, 0.3807, 0.5996], ["O", 0.0079, 0.9927, 0.6031], ["O", 0.8512, 0.6563, 0.5976], ["O", 0.2478, 0.029, 0.6456], ["Nd", 0.0346, 0.6055, 0.948], ["La", 0.4676, 0.109, 0.7477], ["La", 0.1192, 0.0844, 0.7597], ["O", 0.3182, 0.1569, 0.9615], ["O", 0.3979, 0.4668, 0.6383], ["La", 0.5183, 0.8364, 0.6997], ["O", 0.0931, 0.5107, 0.9113], ["O", 0.3573, 0.272, 0.7652], ["La", 0.2097, 0.7355, 0.8778], ["O", 0.606, 0.7721, 0.736], ["O", 0.7657, 0.9349, 0.6815], ["O", 0.6049, 0.5569, 0.704], ["O", 0.6186, 0.0156, 0.9064], ["La", 0.4832, 0.3341, 0.9354], ["O", 0.8379, 0.1597, 0.5995], ["La", 0.8177, 0.7595, 0.6939], ["O", 0.3986, 0.7127, 0.8993], ["O", 0.0216, 0.97, 0.8008], ["O", 0.1849, 0.8307, 0.9621], ["La", 0.6192, 0.7925, 0.7811]]}, "structure_after_r2scan": {"lattice_angstrom": [[9.567, 5.524, 0.0], [-9.567, 5.524, 0.0], [0.0, 0.0, 49.938]], "sites_fractional": [["Ga", 0.9996, 0.4948, 0.5548], ["Ga", 0.1742, 0.8341, 0.5633], ["Ga", 0.0011, 0.9941, 0.566], ["Ga", 0.1633, 0.3302, 0.5641], ["Ga", 0.3346, 0.6654, 0.5539], ["Ga", 0.3367, 0.1709, 0.5632], ["Ga", 0.5059, 0.5148, 0.5602], ["Ga", 0.6532, 0.8085, 0.562], ["Ga", 0.5022, 0.994, 0.5633], ["Ga", 0.6675, 0.3294, 0.5644], ["Ga", 0.8447, 0.666, 0.5617], ["Ga", 0.8259, 0.1541, 0.5636], ["N", 0.1664, 0.6629, 0.5475], ["N", 0.3387, 0.0024, 0.5497], ["N", 0.1643, 0.1649, 0.5506], ["N", 0.3303, 0.4952, 0.5483], ["N", 0.5016, 0.83, 0.5475], ["N", 0.5049, 0.342, 0.5503], ["N", 0.6793, 0.6638, 0.5467], ["N", 0.827, 0.985, 0.5515], ["N", 0.6658, 0.1637, 0.5495], ["N", 0.8331, 0.4938, 0.5485], ["N", 0.0082, 0.8348, 0.5495], ["N", 0.9962, 0.3251, 0.5493], ["Ga", 0.1661, 0.6681, 0.5081], ["Ga", 0.3344, 0.0009, 0.5108], ["Ga", 0.1659, 0.1652, 0.5113], ["Ga", 0.3325, 0.4967, 0.5089], ["Ga", 0.503, 0.8363, 0.5087], ["Ga", 0.501, 0.3341, 0.5108], ["Ga", 0.6689, 0.667, 0.5088], ["Ga", 0.8333, 0.9973, 0.5115], ["Ga", 0.6667, 0.1668, 0.5108], ["Ga", 0.8305, 0.499, 0.5094], ["Ga", 0.0011, 0.8347, 0.5107], ["Ga", 0.9993, 0.3298, 0.5097], ["N", 0.0, 0.5, 0.497], ["N", 0.1667, 0.8333, 0.497], ["N", 0.0, 0.0, 0.497], ["N", 0.1667, 0.3333, 0.497], ["N", 0.3333, 0.6667, 0.497], ["N", 0.3333, 0.1667, 0.497], ["N", 0.5, 0.5, 0.497], ["N", 0.6667, 0.8333, 0.497], ["N", 0.5, 0.0, 0.497], ["N", 0.6667, 0.3333, 0.497], ["N", 0.8333, 0.6667, 0.497], ["N", 0.8333, 0.1667, 0.497], ["Ga", 0.0, 0.5, 0.4578], ["Ga", 0.1667, 0.8333, 0.4578], ["Ga", 0.0, 0.0, 0.4578], ["Ga", 0.1667, 0.3333, 0.4578], ["Ga", 0.3333, 0.6667, 0.4578], ["Ga", 0.3333, 0.1667, 0.4578], ["Ga", 0.5, 0.5, 0.4578], ["Ga", 0.6667, 0.8333, 0.4578], ["Ga", 0.5, 0.0, 0.4578], ["Ga", 0.6667, 0.3333, 0.4578], ["Ga", 0.8333, 0.6667, 0.4578], ["Ga", 0.8333, 0.1667, 0.4578], ["N", 0.1667, 0.6667, 0.445], ["N", 0.3333, 1.0, 0.445], ["N", 0.1667, 0.1667, 0.445], ["N", 0.3333, 0.5, 0.445], ["N", 0.5, 0.8333, 0.445], ["N", 0.5, 0.3333, 0.445], ["N", 0.6667, 0.6667, 0.445], ["N", 0.8333, 1.0, 0.445], ["N", 0.6667, 0.1667, 0.445], ["N", 0.8333, 0.5, 0.445], ["N", 0.0, 0.8333, 0.445], ["N", 1.0, 0.3333, 0.445], ["Ga", 0.1667, 0.6667, 0.4058], ["Ga", 0.3333, 1.0, 0.4058], ["Ga", 0.1667, 0.1667, 0.4058], ["Ga", 0.3333, 0.5, 0.4058], ["Ga", 0.5, 0.8333, 0.4058], ["Ga", 0.5, 0.3333, 0.4058], ["Ga", 0.6667, 0.6667, 0.4058], ["Ga", 0.8333, 1.0, 0.4058], ["Ga", 0.6667, 0.1667, 0.4058], ["Ga", 0.8333, 0.5, 0.4058], ["Ga", 0.0, 0.8333, 0.4058], ["Ga", 1.0, 0.3333, 0.4058], ["N", 0.0, 0.5, 0.393], ["N", 0.1667, 0.8333, 0.393], ["N", 0.0, 0.0, 0.393], ["N", 0.1667, 0.3333, 0.393], ["N", 0.3333, 0.6667, 0.393], ["N", 0.3333, 0.1667, 0.393], ["N", 0.5, 0.5, 0.393], ["N", 0.6667, 0.8333, 0.393], ["N", 0.5, 0.0, 0.393], ["N", 0.6667, 0.3333, 0.393], ["N", 0.8333, 0.6667, 0.393], ["N", 0.8333, 0.1667, 0.393], ["Ga", 0.0, 0.5, 0.3538], ["Ga", 0.1667, 0.8333, 0.3538], ["Ga", 0.0, 0.0, 0.3538], ["Ga", 0.1667, 0.3333, 0.3538], ["Ga", 0.3333, 0.6667, 0.3538], ["Ga", 0.3333, 0.1667, 0.3538], ["Ga", 0.5, 0.5, 0.3538], ["Ga", 0.6667, 0.8333, 0.3538], ["Ga", 0.5, 0.0, 0.3538], ["Ga", 0.6667, 0.3333, 0.3538], ["Ga", 0.8333, 0.6667, 0.3538], ["Ga", 0.8333, 0.1667, 0.3538], ["N", 0.1667, 0.6667, 0.341], ["N", 0.3333, 1.0, 0.341], ["N", 0.1667, 0.1667, 0.341], ["N", 0.3333, 0.5, 0.341], ["N", 0.5, 0.8333, 0.341], ["N", 0.5, 0.3333, 0.341], ["N", 0.6667, 0.6667, 0.341], ["N", 0.8333, 1.0, 0.341], ["N", 0.6667, 0.1667, 0.341], ["N", 0.8333, 0.5, 0.341], ["N", 0.0, 0.8333, 0.341], ["N", 1.0, 0.3333, 0.341], ["H", 0.3333, 1.0, 0.3206], ["H", 0.1667, 0.1667, 0.3206], ["H", 0.3333, 0.5, 0.3206], ["H", 0.5, 0.8333, 0.3206], ["H", 0.6667, 0.6667, 0.3206], ["H", 0.6667, 0.1667, 0.3206], ["H", 0.8333, 0.5, 0.3206], ["H", 0.0, 0.8333, 0.3206], ["H", 1.0, 0.3333, 0.3206], ["Ga", 0.9981, 0.4977, 0.011], ["Ga", 0.169, 0.8404, 0.9997], ["Ga", 0.9942, 0.998, 0.0001], ["Ga", 0.1727, 0.3375, 0.999], ["Ga", 0.3279, 0.666, 0.9991], ["Ga", 0.3276, 0.1653, 0.9978], ["Ga", 0.501, 0.5086, 0.9963], ["Ga", 0.6595, 0.8408, 0.998], ["Ga", 0.5038, 0.0124, 0.0004], ["Ga", 0.6628, 0.3375, 0.9982], ["Ga", 0.8354, 0.6711, 0.0002], ["Ga", 0.835, 0.1726, 0.0008], ["N", 0.1642, 0.67, 0.0135], ["N", 0.3333, 0.0043, 0.0129], ["N", 0.1629, 0.1666, 0.0123], ["N", 0.3363, 0.5054, 0.0123], ["N", 0.4927, 0.8366, 0.0122], ["N", 0.4954, 0.3375, 0.011], ["N", 0.667, 0.6733, 0.0112], ["N", 0.8283, 0.0022, 0.0128], ["N", 0.6707, 0.1767, 0.0134], ["N", 0.8308, 0.5011, 0.0135], ["N", 0.0018, 0.8359, 0.0134], ["N", 0.0061, 0.3349, 0.0144], ["Ga", 0.1701, 0.6707, 0.053], ["Ga", 0.3337, 0.0015, 0.0516], ["Ga", 0.1666, 0.1663, 0.0512], ["Ga", 0.3345, 0.5006, 0.0512], ["Ga", 0.4996, 0.8341, 0.0513], ["Ga", 0.4983, 0.3339, 0.0505], ["Ga", 0.6655, 0.6674, 0.0508], ["Ga", 0.8322, 0.9993, 0.0516], ["Ga", 0.667, 0.1682, 0.0519], ["Ga", 0.8291, 0.4997, 0.053], ["Ga", 0.0006, 0.834, 0.0519], ["Ga", 0.0012, 0.33, 0.0533], ["N", 0.0, 0.5, 0.0648], ["N", 0.1667, 0.8333, 0.0648], ["N", 0.0, 0.0, 0.0648], ["N", 0.1667, 0.3333, 0.0648], ["N", 0.3333, 0.6667, 0.0648], ["N", 0.3333, 0.1667, 0.0648], ["N", 0.5, 0.5, 0.0648], ["N", 0.6667, 0.8333, 0.0648], ["N", 0.5, 0.0, 0.0648], ["N", 0.6667, 0.3333, 0.0648], ["N", 0.8333, 0.6667, 0.0648], ["N", 0.8333, 0.1667, 0.0648], ["Ga", 0.0, 0.5, 0.104], ["Ga", 0.1667, 0.8333, 0.104], ["Ga", 0.0, 0.0, 0.104], ["Ga", 0.1667, 0.3333, 0.104], ["Ga", 0.3333, 0.6667, 0.104], ["Ga", 0.3333, 0.1667, 0.104], ["Ga", 0.5, 0.5, 0.104], ["Ga", 0.6667, 0.8333, 0.104], ["Ga", 0.5, 0.0, 0.104], ["Ga", 0.6667, 0.3333, 0.104], ["Ga", 0.8333, 0.6667, 0.104], ["Ga", 0.8333, 0.1667, 0.104], ["N", 0.1667, 0.6667, 0.1168], ["N", 0.3333, 1.0, 0.1168], ["N", 0.1667, 0.1667, 0.1168], ["N", 0.3333, 0.5, 0.1168], ["N", 0.5, 0.8333, 0.1168], ["N", 0.5, 0.3333, 0.1168], ["N", 0.6667, 0.6667, 0.1168], ["N", 0.8333, 1.0, 0.1168], ["N", 0.6667, 0.1667, 0.1168], ["N", 0.8333, 0.5, 0.1168], ["N", 0.0, 0.8333, 0.1168], ["N", 1.0, 0.3333, 0.1168], ["Ga", 0.1667, 0.6667, 0.156], ["Ga", 0.3333, 1.0, 0.156], ["Ga", 0.1667, 0.1667, 0.156], ["Ga", 0.3333, 0.5, 0.156], ["Ga", 0.5, 0.8333, 0.156], ["Ga", 0.5, 0.3333, 0.156], ["Ga", 0.6667, 0.6667, 0.156], ["Ga", 0.8333, 1.0, 0.156], ["Ga", 0.6667, 0.1667, 0.156], ["Ga", 0.8333, 0.5, 0.156], ["Ga", 0.0, 0.8333, 0.156], ["Ga", 1.0, 0.3333, 0.156], ["N", 0.0, 0.5, 0.1688], ["N", 0.1667, 0.8333, 0.1688], ["N", 0.0, 0.0, 0.1688], ["N", 0.1667, 0.3333, 0.1688], ["N", 0.3333, 0.6667, 0.1688], ["N", 0.3333, 0.1667, 0.1688], ["N", 0.5, 0.5, 0.1688], ["N", 0.6667, 0.8333, 0.1688], ["N", 0.5, 0.0, 0.1688], ["N", 0.6667, 0.3333, 0.1688], ["N", 0.8333, 0.6667, 0.1688], ["N", 0.8333, 0.1667, 0.1688], ["Ga", 0.0, 0.5, 0.208], ["Ga", 0.1667, 0.8333, 0.208], ["Ga", 0.0, 0.0, 0.208], ["Ga", 0.1667, 0.3333, 0.208], ["Ga", 0.3333, 0.6667, 0.208], ["Ga", 0.3333, 0.1667, 0.208], ["Ga", 0.5, 0.5, 0.208], ["Ga", 0.6667, 0.8333, 0.208], ["Ga", 0.5, 0.0, 0.208], ["Ga", 0.6667, 0.3333, 0.208], ["Ga", 0.8333, 0.6667, 0.208], ["Ga", 0.8333, 0.1667, 0.208], ["N", 0.1667, 0.6667, 0.2208], ["N", 0.3333, 1.0, 0.2208], ["N", 0.1667, 0.1667, 0.2208], ["N", 0.3333, 0.5, 0.2208], ["N", 0.5, 0.8333, 0.2208], ["N", 0.5, 0.3333, 0.2208], ["N", 0.6667, 0.6667, 0.2208], ["N", 0.8333, 1.0, 0.2208], ["N", 0.6667, 0.1667, 0.2208], ["N", 0.8333, 0.5, 0.2208], ["N", 0.0, 0.8333, 0.2208], ["N", 1.0, 0.3333, 0.2208], ["H", 0.3333, 1.0, 0.2413], ["H", 0.1667, 0.1667, 0.2413], ["H", 0.3333, 0.5, 0.2413], ["H", 0.5, 0.8333, 0.2413], ["H", 0.6667, 0.6667, 0.2413], ["H", 0.6667, 0.1667, 0.2413], ["H", 0.8333, 0.5, 0.2413], ["H", 0.0, 0.8333, 0.2413], ["H", 1.0, 0.3333, 0.2413], ["O", 0.5405, 0.6579, 0.5897], ["Nd", 0.2877, 0.5132, 0.9291], ["O", 0.6724, 0.3291, 0.6011], ["La", 0.91, 0.3256, 0.6303], ["O", 0.6972, 0.1495, 0.8551], ["La", 0.9815, 0.1537, 0.6947], ["O", 0.9865, 0.2669, 0.8039], ["O", 0.4031, 0.455, 0.8957], ["O", 0.6652, 0.8663, 0.8372], ["O", 0.33, 0.5656, 0.7755], ["O", 0.2201, 0.9272, 0.7617], ["O", 0.6676, 0.118, 0.6512], ["Nd", 0.042, 0.8091, 0.6266], ["O", 0.6892, 0.7044, 0.8914], ["O", 0.9371, 0.3663, 0.6806], ["O", 0.0216, 0.9617, 0.712], ["La", 0.4836, 0.6428, 0.8661], ["La", 0.228, 0.9881, 0.6906], ["O", 0.9992, 0.1883, 0.7418], ["O", 0.9542, 0.5853, 0.8584], ["O", 0.9057, 0.9573, 0.9128], ["Nd", 0.8384, 0.2119, 0.7651], ["O", 0.9655, 0.1549, 0.6462], ["O", 0.334, 0.8857, 0.8438], ["O", 0.5143, 0.9645, 0.5986], ["Nd", 0.7915, 0.5704, 0.8871], ["O", 0.1177, 0.6353, 0.7894], ["O", 0.7403, 0.0089, 0.7867], ["La", 0.935, 0.3408, 0.868], ["O", 0.6231, 0.3804, 0.6578], ["O", 0.9893, 0.1547, 0.8592], ["O", 0.3572, 0.1948, 0.5989], ["O", 0.4536, 0.2031, 0.7054], ["Nd", 0.3254, 0.5912, 0.6216], ["La", 0.7648, 0.9661, 0.6337], ["Nd", 0.1884, 0.1965, 0.6285], ["O", 0.6686, 0.3628, 0.962], ["O", 0.8539, 0.6638, 0.964], ["Nd", 0.4863, 0.1146, 0.6238], ["O", 0.2718, 0.5733, 0.7158], ["La", 0.422, 0.8656, 0.9383], ["Nd", 0.1389, 0.5963, 0.6799], ["O", 0.3943, 0.2063, 0.8446], ["O", 0.8785, 0.211, 0.9059], ["O", 0.2947, 0.9266, 0.9046], ["O", 0.2848, 0.6507, 0.9631], ["Nd", 0.7585, 0.7696, 0.9399], ["O", 0.638, 0.3372, 0.9016], ["La", 0.4389, 0.385, 0.6801], ["Nd", 0.9025, 0.0404, 0.8197], ["La", 0.4125, 0.491, 0.7417], ["O", 0.1864, 0.3451, 0.9626], ["O", 0.0484, 0.7521, 0.6745], ["Nd", 0.2774, 0.7236, 0.7519], ["O", 0.5018, 0.5262, 0.9588], ["O", 0.5781, 0.5462, 0.7759], ["O", 0.8685, 0.2158, 0.9654], ["La", 0.7582, 0.985, 0.8835], ["O", 0.3582, 0.8857, 0.7139], ["O", 0.2031, 0.2104, 0.678], ["O", 0.6344, 0.8459, 0.9616], ["O", 0.686, 0.1645, 0.7299], ["La", 0.6895, 0.2524, 0.6883], ["O", 0.4004, 0.4761, 0.8304], ["O", 0.1785, 0.4906, 0.8584], ["O", 0.5921, 0.2035, 0.7879], ["O", 0.1058, 0.538, 0.6356], ["La", 0.1796, 0.4827, 0.8107], ["O", 0.9675, 0.9715, 0.964], ["La", 0.2491, 0.2769, 0.866], ["O", 0.5277, 0.0531, 0.9646], ["O", 0.1878, 0.7965, 0.5975], ["La", 0.136, 0.9616, 0.9297], ["La", 0.7088, 0.2139, 0.9357], ["O", 0.3706, 0.6964, 0.6614], ["La", 0.5649, 0.0223, 0.8172], ["O", 0.4211, 0.8708, 0.7849], ["La", 0.4847, 0.3474, 0.8028], ["La", 0.172, 0.8425, 0.8064], ["La", 0.4745, 0.1024, 0.8766], ["La", 0.0087, 0.168, 0.9375], ["O", 0.7953, 0.7486, 0.6447], ["O", 0.2316, 0.1814, 0.9083], ["O", 0.9802, 0.7046, 0.9134], ["La", 0.6495, 0.5268, 0.622], ["O", 0.1664, 0.3646, 0.5998], ["O", 0.0153, 0.9879, 0.6028], ["O", 0.8545, 0.651, 0.5975], ["O", 0.2545, 0.0218, 0.6448], ["Nd", 0.0183, 0.6048, 0.9494], ["La", 0.4608, 0.0984, 0.7481], ["La", 0.1068, 0.0617, 0.7579], ["O", 0.3085, 0.1475, 0.9613], ["O", 0.3995, 0.4412, 0.6368], ["La", 0.5119, 0.7977, 0.6988], ["O", 0.0837, 0.5104, 0.9149], ["O", 0.3416, 0.2491, 0.7647], ["La", 0.1788, 0.7048, 0.8799], ["O", 0.5313, 0.7515, 0.743], ["O", 0.7642, 0.93, 0.6822], ["O", 0.5799, 0.6013, 0.701], ["O", 0.5902, 0.0163, 0.9071], ["La", 0.4594, 0.3315, 0.9349], ["O", 0.8319, 0.1457, 0.5993], ["La", 0.8252, 0.7585, 0.69], ["O", 0.3823, 0.7078, 0.9004], ["O", 0.0365, 0.9625, 0.8007], ["O", 0.1758, 0.8262, 0.9627], ["La", 0.5746, 0.7493, 0.7865]]}, "definitions": "The barrier for holes is the channel's valence edge less the insulator's, and that for electrons is the insulator's conduction edge less the channel's. By our own rule, the glass's valence edge passes over one filled level for every 20 anions, which in oxides usually puts it 0.2 to 0.7 eV under the highest, and with nitrogen can put it further. Its conduction edge passes over up to as many empty levels that are spread over fewer than ten atoms.", "run_times": ["r²SCAN and HSE06 on the channel's crystal in our DFT code (4 atoms): 11 s on 16 vCPUs (Intel Xeon).", "melt, quench and vibrations of the glass with PET-MAD, 6 runs (90 atoms): 1,825 to 2,388 s each on 4 vCPUs (AMD EPYC).", "r²SCAN relaxation of the glass in our DFT code, 6 runs (90 atoms): 134 to 750 s each on 16 vCPUs (AMD EPYC, Intel Xeon).", "levels of the glass in our DFT code, once with HSE06 and twice with dielectric-dependent PBE0, 6 runs (90 atoms): 271 to 945 s each on 16 vCPUs (AMD EPYC, Intel Xeon).", "melt and quench of the insulator on the channel with PET-MAD, 10 runs (277 atoms): 642 to 1,619 s each on 16 vCPUs (AMD EPYC, Intel Xeon).", "r²SCAN relaxation of the stack in our DFT code, 10 runs (367 atoms): 514 to 1,457 s each on 16 vCPUs (Intel Xeon)."]}